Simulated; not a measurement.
{"formula": "CoSnO3", "space_group": "R3c", "property": "surface energy and band edges", "of": {"face": "(1 0 -1 1)", "terminations": ["half a plane of O, with Co at 0.44 Å beneath it as cut", "half a plane of O, with Sn at 0.48 Å, O at 0.94 Å and O at 1.38 Å beneath it as cut"]}, "method": {"name": "r²SCAN+U (U = 2.3 eV on Co) on a slab", "program": "dft"}, "notes": ["The cut leaves half of one plane on each side, and a face that ends in a whole plane can have very different values.", "The cut breaks 11.6 Co–O (2.04 to 2.24 Å) and 11.6 Sn–O (2.04 to 2.12 Å) bonds per nm², for the two new faces together.", "The slab's two sides differ, so its energy and stress are their means, and any pair of numbers is in the order of the terminations.", "The slab is bare and stoichiometric. A learned potential (PET-OMat) chose its cut and starting positions, from which r²SCAN+U relaxed it, with its middle held.", "The values leave out spin–orbit coupling.", "The remaining notes are on the crystal's structure and ground state.", "In our tests on oxides, the gap in r²SCAN with a U missed measured ones by 0.5 eV on average, and was about as often too wide as too narrow.", "r²SCAN+U can choose the wrong magnetic order, or give one to a crystal that really has none."], "caution": "Some of these results are doubtful; see the notes after them.", "structure": {"cell": {"a": 5.285, "c": 13.996}, "sites": [["Co", "6a", 0, 0, 0], ["Sn", "6a", 0, 0, 0.2128], ["O", "18b", 0.0382, 0.3601, 0.2796]], "relaxed_in": "r²SCAN+U (U = 2.3 eV on Co)", "starting_structure": "a calculated one from the Alexandria database", "slab": {"atoms": 100, "thickness_A": 21.8, "surface_cell": {"a": 5.28, "b": 9.82, "gamma": 90.0}}}, "values": {"mean_surface_energy_J_per_m2": null, "ionisation_energy_eV": null, "electron_affinity_eV": null}, "ground_state": {"method": "r²SCAN+U", "program": "dft", "energy_above_hull_meV_per_atom": 11, "magnetic_order": "antiferromagnetic"}, "notes_on_the_results": {"notes": ["Those differ slightly, which adds to the error of any difference between the runs, and can by itself fail a check.", "The slab, or the cell that it's set against, may not have kept the crystal's state of spins and orbitals, since the slab has under a quarter of that cell's gap. So its figures are unreliable, and none is given as a value.", "In the slab's middle, the orbitals that have a U started from the crystal's own filling. Near its faces they went on from a thinner slab's, which had started from that too. The free atoms were slightly shaken. Some or all of the outer Co ions ended in another filling than the crystal's. The outer ions' other fillings weren't searched, and one may lie lower."], "on_the_method": {"known_error": "None applies, since it gives no value."}}, "run_times": {"this_property": ["The learned potential PET-OMat, first guess at the structure, which DFT may not use (10 atoms): 8 s on 4 vCPUs (AMD EPYC).", "The learned potential PET-OMat, screening and relaxations of candidate slabs, 4 runs (at most 96 atoms): from 63 s (1 face) to 2.4 min (13 faces) on 16 vCPUs, summing to 6.1 min.", "r²SCAN+U single point (50 atoms, 16 k-points, spin-polarised, cell with vacuum): 18 min on 16 vCPUs (Intel Xeon).", "r²SCAN+U single point (50 atoms, 121 k-points, spin-polarised, cell with vacuum): 71 min on 32 vCPUs (Intel Xeon).", "r²SCAN+U single point, 5 runs (spin-polarised): from 22 s (10 atoms, 96 k-points) to 79 s (20 atoms, 72 k-points) on 4 vCPUs (Intel Xeon), summing to 3.7 min.", "r²SCAN+U single point, 22 runs (spin-polarised): from 28 s (30 atoms, 16 k-points, cell with vacuum) to 18 min (50 atoms, 110 k-points, cell with vacuum) on 16 vCPUs, summing to 2.0 h.", "r²SCAN+U single point (100 atoms, 66 k-points, spin-polarised, cell with vacuum): 31 min on 32 vCPUs (Intel Xeon).", "r²SCAN+U relaxation in a fixed cell, with its SCF unconverged (30 atoms, 16 k-points, spin-polarised, cell with vacuum): 7.2 min on 16 vCPUs (Intel Xeon).", "r²SCAN+U relaxation in a fixed cell (30 atoms, 16 k-points, spin-polarised, cell with vacuum, 11 steps): 56 min on 16 vCPUs (Intel Xeon).", "r²SCAN+U relaxation in a fixed cell, 18 runs (spin-polarised): from 19 s (10 atoms, 96 k-points, 5 steps) to 14 min (50 atoms, 49 k-points, cell with vacuum, 6 steps) on 16 vCPUs, summing to 74 min.", "r²SCAN+U single point with band energies, 2 runs (spin-polarised, cell with vacuum): 4.4 min (60 atoms, 24 k-points, bands at 29 k-points) and 11 min (50 atoms, 121 k-points, bands at 38 k-points) on 16 vCPUs (Intel Xeon).", "r²SCAN+U single point with band energies (10 atoms, 4×4×4 k-mesh, bands at 1 k-point, spin-polarised): 20 s on 4 vCPUs (Intel Xeon).", "HSE06 single point with band energies (10 atoms, 4×4×4 k-mesh, bands at 1 k-point, spin-polarised): 38 s on 16 vCPUs (AMD EPYC).", "HSE06 single point, with its SCF unconverged, 2 runs (spin-polarised, cell with vacuum): 14 min (30 atoms, 16 k-points) and 28 min (60 atoms, 12 k-points) on 16 vCPUs (Intel Xeon).", "HSE06 single point, 3 runs (spin-polarised, cell with vacuum): from 82 min (40 atoms, 9 k-points) to 2.6 h (30 atoms, 16 k-points) on 16 vCPUs (Intel Xeon), summing to 6.3 h.", "HSE06 single point, unfinished (60 atoms, 12 k-points, spin-polarised, cell with vacuum): 6.7 h on 16 vCPUs (AMD EPYC).", "Together these used 354 vCPU-hours.", "These runs were for 5 cuts of its faces together."]}}